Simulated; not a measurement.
{"formula": "In2Ga", "space_group": "C2/m", "property": "Bader charges", "method": {"name": "r²SCAN, with Bader's analysis of the density", "program": "our DFT code", "known_error": "In our tests on over 100 crystals, our DFT code's and VASP's mean charges of an element differed by 0.01 e in the median, and by about 0.3 e at most, in perchlorates, where our DFT code's match a calculation with all the electrons."}, "notes": ["A Bader charge is not an oxidation state: in a salt it's usually smaller, and in an alloy it also counts how the atoms share the space.", "Our own script averages the atoms' charges, and gives any maximum of the density on a bond between two like atoms of a non-metal or metalloid to those atoms.", "Electrons between the atoms, as in an electride, count as an atom's unless the density has a maximum there."], "caution": "The crystal's structure or ground state is in some doubt; see the notes after the results.", "values": {"mean_charges_e": {"In": 0.05, "Ga": -0.11}, "mean_basin_volumes_Å3": {"In": 25.1, "Ga": 21.3}}, "structure": {"cell": {"a": 5.566, "b": 3.213, "c": 8.176, "beta": 102.49}, "sites": [["In", "4i", 0.4359, 0, 0.3092], ["Ga", "2a", 0, 0, 0]], "relaxed_in": "r²SCAN", "starting_structure": "a calculated one from the Alexandria database"}, "ground_state": {"method": "r²SCAN", "program": "our DFT code", "energy_above_hull_meV_per_atom": 82, "magnetic_order": "none"}, "notes_on_the_results": {"notes": ["The remaining notes are on the crystal's structure and ground state.", "The crystal's relaxation moved far from the starting structure.", "The crystal's structure is within 0.1 Å of space group R-3m.", "Started from a learned potential's guess instead, DFT relaxes the crystal into another form, with space group P-3m1 and 24.29 Å³ per atom, which is 18 meV per atom lower.", "Another structure of this formula, one from Alexandria in space group I4/mcm, lies 25 meV per atom below the crystal."]}, "run_times": {"this_property": ["Our DFT code, r²SCAN single point with Bader charges (3 atoms, 3,087 k-points): 10 s on 16 vCPUs (Intel Xeon)."]}}